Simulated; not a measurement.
{"formula": "Ru(HF2)F4", "space_group": "P-1", "property": "refractive index and optical absorption", "method": {"name": "r²SCAN+rVV10 by independent particles, moved to HSE06's gap, without excitons, local fields, phonons or spin–orbit coupling", "program": "dft", "known_error": "We have no test on magnets, and in our tests on 54 other crystals with direct gaps over 1.2 eV, it missed the refractive index measured below the gap by 3% on average."}, "notes": ["The onsets share the error of HSE06's gap. In our one test on a magnet of a 4d or 5d metal HSE06's gap was about 2 eV wider than the measured one, and in 44 magnetic insulators of 3d metals it missed by 0.7 eV on average.", "The remaining notes are on the crystal's structure and ground state.", "Without a U, the gap in r²SCAN+rVV10 of a compound with moments on an open d shell can be several times too narrow.", "r²SCAN+rVV10 can choose the wrong magnetic order, or give one to a crystal that really has none."], "caution": "Some of these results are doubtful; see the notes after them.", "structure": {"cell": {"a": 4.925, "b": 4.874, "c": 5.084, "alpha": 90.66, "beta": 114.3, "gamma": 119.7}, "sites": [["Ru", "1a", 0, 0, 0], ["H", "1f", 0.5, 0, 0.5], ["F", "2i", 0.1258, 0.3779, 0.2322], ["F", "2i", 0.1929, 0.2365, 0.7749], ["F", "2i", 0.4554, 0.0657, 0.277]], "relaxed_in": "r²SCAN+rVV10", "starting_structure": "a calculated one from the Alexandria database"}, "values": {"refractive_index_at_long_wavelengths": 1.76, "electronic_permittivity": 3.1, "refractive_index_at_589_nm": 1.81, "refractive_index_at_589_nm_by_polarisation": {"at 34° from a": 1.63, "at 29° from b": 1.87, "at 24° from c": 1.92}, "birefringence_at_long_wavelengths": 0.247, "birefringence_at_589_nm": 0.287, "abbe_number": 17, "onset_of_direct_absorption_at_1_per_μm_eV": 3.19, "onset_above_band_gap_eV": 0.01, "onset_of_direct_absorption_at_10_per_μm_eV": 3.21, "direct_absorption_at_589_nm_per_μm": 0, "efficiency_of_an_ideal_solar_cell_0.5_μm_thick_by_direct_absorption_percent": 1.9}, "ground_state": {"method": "r²SCAN+rVV10", "program": "dft", "energy_above_hull_meV_per_atom": 24, "magnetic_order": "antiferromagnetic"}, "notes_on_the_results": {"notes": ["Every transition is moved up by 1.63 eV, which makes the least direct gap 3.19 eV, as in HSE06. That is also its band gap, to within 0.02 eV.", "The transition across r²SCAN+rVV10's least direct gap is weak: its Kane energy 2|p|²/m is 0.05 eV, as a mean over polarisations. No transition at that point up to 3.0 eV higher has a mean Kane energy of 1 eV. But absorption is strong just above that gap, so the transition across the least direct gap doesn't describe the edge.", "The polarisations' onsets lie close together: their spread, from where one reaches 1 per μm to where all do, is 0.03 eV.", "Up to 10 eV, the mean ε₂, smoothed by 0.1 eV, has 6 peaks, of which the lowest in energy and the most prominent are 0.28 at 3.9 eV, 5.7 at 5.3 eV, 4.8 at 5.9 eV and 5.8 at 9.6 eV.", "Sunlight (AM1.5G) offers 1.1 mA/cm² above the band gap of 3.17 eV, of which a film 500 nm thick on a mirror, with no reflection at its front, absorbs 0.7. With only the radiative loss of a perfect absorber with that gap, a film's efficiency would be 1.9%. That is as uncertain as the absorption near the edge.", "The shift exceeds the gap that it corrects, so the strength of the absorption near the edge is uncertain. Where that absorption is strong, the index is uncertain too, even at long wavelengths. In a magnet one shift for all transitions is crude, and those within an ion's own shell, which colour many such crystals, are missing. Local fields would lower the index and the absorption most for light polarised perpendicular to its chains.", "The remaining notes are on the crystal's structure and ground state.", "The ground state leaves out spin–orbit coupling, which is strong on Ru, and can change or remove the moments, and with them the order and any gap."]}, "run_times": {"this_property": ["HSE06 single point with band energies (16 atoms, 48 k-points, bands at 6 k-points, spin-polarised): 43 s on 16 vCPUs (Intel Xeon).", "r²SCAN+rVV10 single point with independent-particle optics (16 atoms, 224 k-points, 112 bands, k·p interpolation between the k-points, spin-polarised): 95 s on 16 vCPUs (Intel Xeon).", "r²SCAN+rVV10 single point with independent-particle optics (16 atoms, 224 k-points, 1 k-point for the optics, 33 empty bands, spin-polarised): 90 s on 16 vCPUs (Intel Xeon).", "Together these used 61 vCPU-minutes."]}}